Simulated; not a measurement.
{"film": "amorphous Ga–Zn oxide (Ga:Zn = 1:5)", "defect": "one added H", "series": "Added H atoms in amorphous Ga–Zn oxide (Ga:Zn = 1:5), from site to site", "method": "Plane-wave PAW DFT in our DFT code, at the one k-point (¼, ¼, ¼) and at the film's own fixed lattice. r²SCAN found the structures, with the middle of a smooth cutoff at 330 eV in the searches and then at 540 eV. HSE06, DD-PBE0 and HISS are single points at those structures, at 510 eV. DD-PBE0 has 1/ε∞ = 0.288 of exact exchange, by the film's calculated ε∞, and HISS is a double range-separated hybrid. An even number of electrons was relaxed without spin, and then tested for a lower magnetic state in r²SCAN, but in the hybrids only at saddles with a narrow gap. \"HSE06, relaxed\" is no single point, but has each structure converged again in HSE06. At each charge DFT relaxed starting structures about the site, and for a full shell that stayed there a learned potential proposed more. The lowest form at the site was taken, which needn't be the lowest in the cell. Where hops were searched, it then settled, step by step, into any lower minimum that it reaches with its electrons kept, either over less than 0.2 eV or, if that minimum is no hop away, by a way no higher than its lowest hop. Values are for the settled form unless they say otherwise. H was searched throughout one sphere, of radius 3.5 Å about an O, so its forms lie at different places. At +1 it's a hydroxyl. At −1 it was searched as H⁻ on metal, and separately as a hydroxyl beside two electrons that metals trap within 4.2 Å of the H, and a level takes the lower of those in each method unless it says otherwise. That second search mostly began by drawing two metals together as the O between them made way. It had no learned potential, hops or settling, so how fast its form arises is unknown, and charge 0 wasn't started from it. A formation energy has the Fermi level at the conduction edge, counts O from ½O₂ and H from ½H₂ at rest, and has Kumagai and Oba's correction for a charge's images. A level (q/q′) is the Fermi level at which those charges tie. Levels are counted from the same method's conduction edge in the perfect cell, with its atoms at rest, so a negative one is in the gap and a positive one in the band. That edge is at Γ, from a 2×2×2 mesh. Electrons that spread over more than a quarter of the atoms are the band's, and give no value. Atoms' shares and charges, lengths and harmonic wavenumbers are r²SCAN's. A free energy adds the ideal gas and three modes for each atom that comes or goes, and no other change in the film's vibrations or edges. To see whether the glass itself had relaxed, each full shell's form was undone, with any missing O put back in the best of up to 25 holes. A form one hop away wasn't, and may include such a gain. It's the end of one of the lowest few hops, and others may end lower. In, Ga and Zn count as bonded to O within 2.65, 2.35 and 2.5 Å, and to H within 2.45, 2.2 and 2.25. A bond to O is broken or made if it passes that by 0.15 Å on both sides. Coordinates are in Å from the O, the vacant site, the H or the middle of two H.", "film's_making": "The film is modelled by 7 cubic, periodic and stoichiometric cells of 150 atoms, with no surface and no hydrogen of their own. A learned potential cooled each from a melt, at 30 K/ps from 1,900 to 700 K, at no pressure. Most compositions were cooled more slowly, but those like this one then tend to crystallise. 1 more of this film's cells was dropped for beginning to crystallise. r²SCAN relaxed the cells to zero pressure, though a cube keeps a shear stress of about 1 GPa, and aged them: it put a vacancy (neutral, and +2) or a proton at each O, or a hydride beside each metal atom, relaxed, undid that and relaxed again, and kept any form that was over 0.04 eV lower with no O–O or metal–metal bond. A wider search can still find lower ones. A sputtered or ALD film isn't made so, and its structure may differ.", "known_errors": "At 34 sites r²SCAN's search was repeated with twice the effort and another seed. Of their 60 forms, 49 kept their energy within 0.05 eV. Seven came out lower, by up to 0.4 eV (about 30% of r²SCAN's gap), and four higher, by up to 0.75. Forms in five compositions were relaxed again in cells eight times as large, in r²SCAN at the lower cutoff and with no new search. Some bare vacancies then gave their electrons to the band, and fell by 0.4 to 1.5 eV (30% of r²SCAN's gap or more), so the small cell can hold forms that a film wouldn't. They were all three neutral ones whose filled level lay within 0.3 eV of the conduction edge, three of 13 from there to 0.7, and seven of nine at +1 within 0.6, but none of 13 deeper forms. With electrons kept at the defect, 39 levels moved by 0.05 eV (root mean square; 4% of that gap), and 81 formation energies by 0.06, but 20 others, in which more than five atoms move over 0.5 Å, by 0.18 (15%). At the same structures, 16 r²SCAN levels differed in VASP by 0.04 eV, and 40 formation energies by 0.07 (root mean squares; 3 and 5% of the gap). From each method's conduction edge, 29 levels lay on average 0.57 eV higher in r²SCAN than in the RPA with G₀W₀'s edge, and 0.40 higher in HSE06 (19 and 14% of G₀W₀'s gap). DD-PBE0's and HISS's differed from the RPA's by 2 and 5% of it (root mean squares), though their gaps are 17% wider. Those tests were made before the hydroxyl was searched at −1. With about twice the starts its energy stayed within 0.05 eV at 17 of 24 sites, fell at six, by up to 0.3 eV (about 25% of r²SCAN's gap), and rose at one, by 0.4. A site then also starts from the whole cell's other minima, which lowered about one in eight, by a median of 0.3 eV and up to 1.2. Others may be missed by as much. In cells eight times as large, 20 forms with two electrons trapped beside one H were relaxed again too. Five of the nine whose filled level lay over r²SCAN's conduction edge or within 0.3 eV of it gave them to the band, but none of 11 deeper ones. With their electrons kept, their levels moved by 0.05 eV (root mean square; 3% of r²SCAN's gap). With the hydroxyl, 13 r²SCAN levels differed in VASP by 0.02 eV (2% of the gap), and 11 lay on average 0.57 eV over the RPA's, HSE06's 0.36 over, DD-PBE0's 0.04 under and HISS's 0.06 over (19, 12, 1 and 2% of G₀W₀'s gap). The correction for images puts its whole charge at the H, which by a model of two point charges lowers its level by about 0.02 eV.", "lab_check": "We found no measured thermodynamic level or formation energy of this defect in an amorphous film, so those and their trends with composition are unchecked. r²SCAN and HSE06 make H a shallow donor in crystalline ZnO, In₂O₃ and β-Ga₂O₃, as H or muonium is observed to be, while DD-PBE0 and HISS put its (+1/−1) level 0.3 eV under β-Ga₂O₃'s conduction edge. In dense amorphous InGaZnO₄ each method makes the lowest H⁺ stabler than the lowest H⁻ up to the conduction edge, in all eight cells, and in HSE06 no neutral atom was stable at any of 58 sites, as measured carriers and muons imply. A hydroxyl beside two trapped electrons, which was searched after that check, is stabler than the cell's lowest H⁺ at the edge in one of them in DD-PBE0 and HISS, and in none in r²SCAN or HSE06. With no bar set, H⁻'s filled level there (at the 50 or so sites where it stood out from the valence band) was on average 27% shallower in HSE06 than a measured state that grows with H but may be OH's, and 3 to 6% deeper in HISS and DD-PBE0. Five of hydrogen's harmonic wavenumbers in crystalline ZnO and In₂O₃ were 5.3% from measured ones in r²SCAN (root mean square, with the stretches' anharmonicity taken out), which just misses our bar of 5%. HSE06's gap of amorphous InGaZnO₄ is 21% under measured ones, and DD-PBE0's and HISS's are 8 to 9% over.", "cell": {"atoms": "Ga12 Zn60 O78", "side_Å": 12.43, "film's_density_g/cm³": 5.27}, "site": "cell 1, site 130, an O that was chosen at random, apart from its cell's others", "cell's_gap_eV": {"r²SCAN": 1.38, "HSE06": 2.58, "DD-PBE0": 3.65, "HISS": 3.5, "HSE06, relaxed": 2.58}, "calculated_static_permittivity_in_the_correction": 11.1, "charges": [{"charge": "+1", "starting_structures": "49, of which 8 went to another place or bonding", "hydrogen_is": "a hydroxyl", "hydrogen": [{"nearest_O_Å": 0.969, "next_O_Å": 2.57, "between_those_O_Å": 3.51, "nearest_O's_metals": "Zn at 2.01 Å (4 O), Zn at 2.09 Å (4 O), Zn at 2.18 Å (4 O)", "Bader_charge_e": 0.59}], "from_the_chosen_site_Å": 3.48, "film's_change": {"furthest_move": "Zn by 1.24 Å", "move_over_0.5_Å": "2 Zn and 1 O", "bonds_broken": "2 Zn–O", "bonds_made": "3 Zn–O"}, "atoms_within_3.5_Å_xyz": "H 0.00 0.00 0.00; O -0.29 0.21 -0.90; O 1.13 -0.04 2.30; Zn -0.18 2.12 -1.50; Zn -2.33 0.05 -1.28; Zn 0.87 -0.53 -2.59; Zn -0.65 -0.61 2.82; Zn 0.47 -2.86 0.71; O -0.94 -2.21 1.81; O 2.24 -2.13 0.70; O 0.59 1.38 -3.09; O -2.62 -1.79 -1.39", "H's_wavenumbers_cm⁻¹": [3688, 797, 704], "formation_energy_eV": {"r²SCAN": -0.93, "HSE06": -0.67, "DD-PBE0": -0.24, "HISS": -0.36, "HSE06, relaxed": -0.66}, "of_which_the_images'_correction_in_r²SCAN_eV": 0.11}, {"charge": "0", "searched_without": "any start from the hydroxyl beside trapped electrons, which with one electron may be a form too, and the lowest", "starting_structures": "2, of which 1 gave electrons to the conduction band", "hydrogen_is": "H on metal", "hydrogen": [{"nearest_O_Å": 2.416, "its_metals": "Zn at 1.71 Å (4 O), Zn at 1.75 Å (3 O)", "Bader_charge_e": -0.25}], "from_the_chosen_site_Å": 2.4, "film's_change": {"furthest_move": "O by 1.02 Å", "move_over_0.5_Å": "2 O and 1 Zn", "bonds_broken": "2 Zn–O", "bonds_made": "2 Zn–O"}, "formation_energy_eV": {"r²SCAN": 1.76, "HSE06": 2.2, "DD-PBE0": 2.28, "HISS": 2.41, "HSE06, relaxed": 2.18}}, {"charge": "−1", "searched_as": "H⁻ on metal", "starting_structures": "45, of which 7 went to another place or bonding and 3 gave electrons to the conduction band", "hydrogen_is": "H on metal", "hydrogen": [{"nearest_O_Å": 2.75, "its_metals": "Zn at 1.56 Å (3 O)", "Bader_charge_e": -0.4}], "from_the_chosen_site_Å": 5.81, "film's_change": {"furthest_move": "Zn by 1.36 Å", "move_over_0.5_Å": "2 Zn and 2 O", "bonds_broken": "2 Zn–O", "bonds_made": "2 Zn–O"}, "atoms_within_3.5_Å_xyz": "H 0.00 0.00 0.00; Zn -1.42 0.10 -0.65; Zn 2.27 -0.70 -1.37; O 2.67 0.63 0.15; Zn 2.02 0.25 1.91; O -1.65 2.32 -0.10; O 0.51 1.40 2.47; O 1.64 0.80 -2.34; Zn -0.09 2.75 1.21; O -2.62 -1.46 -0.71; Zn 2.11 2.14 -1.00; O -1.73 0.13 -2.65; O -1.23 -1.38 2.66; Zn -0.10 0.98 -3.16; Ga 0.18 -2.48 2.27; O 1.81 -1.64 2.33; O -0.25 -3.37 0.70; Zn -0.89 0.41 3.32", "H's_wavenumbers_cm⁻¹": [1736, 502, 473], "highest_filled_Kohn–Sham_level_with_over_8%_on_H,_where_near_or_over_the_valence_edge_eV": {"r²SCAN": -1.25, "HSE06": -2.36, "DD-PBE0": -3.38, "HISS": -3.14, "HSE06, relaxed": -2.37}, "formation_energy_eV": {"r²SCAN": 0.56, "HSE06": 0.33, "DD-PBE0": -0.13, "HISS": -0.01, "HSE06, relaxed": 0.32}, "of_which_the_images'_correction_in_r²SCAN_eV": 0.12, "a_lower_form_one_hop_away": {"hop": "H moves among the metals", "barrier_in_r²SCAN_eV": 1.1, "formation_energy_eV": {"r²SCAN": 0.29, "HSE06": 0.03, "DD-PBE0": -0.45, "HISS": -0.42, "HSE06, relaxed": 0.02}}, "to_add_for_a_free_energy_eV": {"for its H, against 0.05 bar of H₂": {"100 °C": 0.28}}}, {"charge": "−1", "searched_as": "a hydroxyl beside two trapped electrons", "starting_structures": "82, of which 25 gave electrons to the conduction band, 22 went to another place or bonding and 3 trapped their charge elsewhere in the film. The structure given was relaxed from a minimum of another search in this cell", "hydrogen_is": "a hydroxyl", "hydrogen": [{"nearest_O_Å": 0.968, "next_O_Å": 2.58, "between_those_O_Å": 3.51, "nearest_O's_metals": "Zn at 2.01 Å (4 O), Zn at 2.07 Å (4 O), Zn at 2.19 Å (4 O)", "Bader_charge_e": 0.59}], "trapped_electrons": {"of_the_highest_filled_level": "Zn with 3 O has 16% (and gains 0.49 e), Zn with 3 O has 13% (and gains 0.35 e), Zn with 3 O has 12% (and gains 0.33 e)", "closest_of_those_metals": "Zn–Zn at 2.43 Å, against 3.13 in the perfect film"}, "from_the_chosen_site_Å": 3.33, "film's_change": {"furthest_move": "O by 1.94 Å", "move_over_0.5_Å": "5 O and 9 Zn", "bonds_broken": "10 Zn–O", "bonds_made": "9 Zn–O"}, "atoms_within_3.5_Å_xyz": "H 0.00 0.00 0.00; O -0.26 0.23 -0.90; O 1.25 -0.04 2.25; Zn -0.06 2.15 -1.49; Zn -2.28 0.05 -1.32; Zn 0.93 -0.53 -2.57; Zn -0.53 -0.62 2.77; O -0.77 -2.24 1.78; Zn 0.67 -2.92 0.68; O 2.48 -2.20 0.67; O -3.32 0.85 0.08; O 0.69 1.36 -3.07; O -2.58 -1.80 -1.43", "H's_wavenumbers_cm⁻¹": [3700, 773, 689], "trapped_electrons'_Kohn–Sham_level_eV": {"r²SCAN": -0.16, "HSE06": -0.83, "DD-PBE0": -1.77, "HISS": -1.33, "HSE06, relaxed": -0.83}, "formation_energy_eV": {"r²SCAN": 0.45, "HSE06": 0.27, "DD-PBE0": -0.15, "HISS": 0.07, "HSE06, relaxed": 0.25}, "of_which_the_images'_correction_in_r²SCAN_eV": 0.12, "relaxed_at_+1,_in_r²SCAN_at_the_lower_cutoff": {"over_the_form_given_at_+1_eV": 0.32, "film's_furthest_atom_from_its_first_place_Å": 1.83}}], "level_(+1/−1)_from_the_conduction_edge_eV": {"r²SCAN": 0.69, "HSE06": 0.47, "DD-PBE0": 0.04, "HISS": 0.18, "HSE06, relaxed": 0.45}, "that_level_with_each_form_at_−1_eV": {"searched as H⁻ on metal": {"r²SCAN": 0.75, "HSE06": 0.5, "DD-PBE0": 0.06, "HISS": 0.18, "HSE06, relaxed": 0.49}, "searched as a hydroxyl beside two trapped electrons": {"r²SCAN": 0.69, "HSE06": 0.47, "DD-PBE0": 0.04, "HISS": 0.21, "HSE06, relaxed": 0.45}}, "that_level_with_the_lower_forms_one_hop_away_eV": {"r²SCAN": 0.61, "HSE06": 0.35, "DD-PBE0": -0.11, "HISS": -0.03, "HSE06, relaxed": 0.34}, "stable_charge_at_the_conduction_edge,_before_any_hop": {"r²SCAN": "+1", "HSE06": "+1", "DD-PBE0": "+1", "HISS": "+1", "HSE06, relaxed": "+1"}, "those_methods_agree_on_it": true, "notes": ["At charge +1, the film doesn't go back once the defect is undone, but in r²SCAN stays 0.37 eV over where it began.", "In the first form at −1, it settled outside the places or the bonding that were searched, and the values are for where it went.", "In the first form at −1, the film doesn't go back once the defect is undone, but in r²SCAN stays 0.10 eV over where it began.", "In DD-PBE0 and HISS, the other charge is the stable one after that hop.", "In the second form at −1, in r²SCAN, the highest filled level lies over the conduction edge or within 0.3 eV of it, so in a larger cell the band may take its electrons.", "In the second form at −1, the film doesn't go back once the defect is undone, but in r²SCAN stays 0.69 eV over where it began."], "note_on_the_runs": "A run of rough relaxations has up to four, with the time of all and the steps of the longest.", "run_times": ["rough r²SCAN relaxations of a search, in our DFT code, 54 runs (150 to 151 atoms): 65 to 1,783 s each on 4 vCPUs (AMD EPYC, Intel Xeon).", "relaxations with a learned potential, and not DFT, 2 runs (151 atoms): 4 to 5 s each on one shared H100.", "r²SCAN relaxation and single point, in our DFT code, 8 runs (150 to 151 atoms): 133 to 1,052 s each on 8 vCPUs (AMD EPYC, Intel Xeon).", "single points in HSE06, DD-PBE0, HISS, with the search for lower states, in our DFT code, 4 runs (151 atoms): 35 to 142 s each on one H100.", "HSE06 relaxation and single point, in our DFT code, 4 runs (151 atoms): 21 to 58 s each on one H100.", "r²SCAN force constants by finite differences, in our DFT code, 3 runs (151 atoms): 240 to 589 s each on 8 vCPUs (AMD EPYC, Intel Xeon).", "the molecule H₂ in each method, in our DFT code (2 atoms): 46 s on one H200.", "rough r²SCAN relaxations of a search, in our DFT code (150 atoms): 29 s on 8 vCPUs (AMD EPYC).", "single points in HSE06, DD-PBE0, HISS, with the search for lower states, in our DFT code (150 atoms): 35 s on one H200.", "HSE06 relaxation and single point, in our DFT code (150 atoms): 19 s on one H200.", "single points in r²SCAN, HSE06, DD-PBE0, HISS, with the search for lower states, in our DFT code (150 atoms): 97 s on one H200.", "single points in HSE06, with the search for lower states, in our DFT code (150 atoms): 37 s on one H200."]}